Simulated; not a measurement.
{"formula": "Y8Sn5Bi", "space_group": "I-4", "property": "electric field gradients and quadrupole couplings", "method": {"name": "r²SCAN", "program": "dft", "known_error": "In our tests on 74 crystals, none a known magnet or with a U, 83 quadrupole couplings lay typically 10% from the measured ones, but small ones can be far off, and in four salts with nearly degenerate d orbitals Fe's Mössbauer splittings were mostly 1.6 to 3 times too large."}, "notes": ["The gradients are for atoms at rest. Vzz is the tensor's principal value of largest size. A coupling is the size of eQVzz/h, for the isotope's tabulated quadrupole moment Q (Stone, IAEA, INDC(NDS)-0833, 2021, and for Bi arXiv:2503.19488). A site's number counts its element's sites in the structure's order. The gradients are calculated with harder PAW data than usual, which can change the gradients at elements other than Bi by about a tenth.", "Spin–orbit coupling is left out, which can move the gradients at and beside Sn and Bi. In our tests it moved some heavy elements' by next to nothing, and Bi's in Bi₂Se₃ by over half.", "The gradients are those of the magnetic state, whose order, uneven filling of the orbitals or slight distortion can give a site a gradient or an asymmetry that the structure's symmetry forbids. Where it makes a site's atoms differ, the largest is given. An NQR line leaves out the hyperfine field of that order, which would split it."], "caution": "Some of these results are doubtful; see the notes after them.", "structure": {"cell": {"a": 9.317, "c": 9.304}, "sites": [["Y", "8g", 0.0713, 0.1752, 0.3047], ["Y", "8g", 0.0713, 0.3186, 0.9413], ["Sn", "2a", 0, 0, 0], ["Sn", "8g", 0.1267, 0.2501, 0.623], ["Bi", "2c", 0, 0.5, 0.25]], "relaxed_in": "r²SCAN", "starting_structure": "a calculated one from the Alexandria database"}, "values": {"sites": {"Y1": {"Vzz_1e21_V_per_m2": 1.94, "asymmetry": 0.67}, "Y2": {"Vzz_1e21_V_per_m2": 1.66, "asymmetry": 0.39}, "Sn1": {"Vzz_1e21_V_per_m2": 7.52, "asymmetry": 0.0}, "Sn2": {"Vzz_1e21_V_per_m2": 7.59, "asymmetry": 0.22}, "Bi": {"Vzz_1e21_V_per_m2": 21.4, "asymmetry": 0.0, "Vzz_axis": "along c", "isotope": "209Bi", "quadrupole_coupling_size_MHz": 219, "highest_NQR_line_MHz": 36.5}}}, "ground_state": {"method": "r²SCAN", "program": "dft", "energy_above_hull_meV_per_atom": 22, "magnetic_order": "ferromagnetic", "kind_of_order_is_decided_in_this_method": false}, "notes_on_the_results": {"notes": ["By Löwdin's projections, Bi's p orbital along the axis of Vzz holds 1.27 electrons, and the two across it 1.31 each on average. These counts move charge from anions to cations, so they compare only between sites with like neighbours, and to about 0.03 electron. In our tests an imbalance of under 0.2 electron followed the gradient poorly.", "At Y1, Y2, Sn1 and Sn2, a coarser mesh of k-points may change the gradient by up to a quarter, or by 0.04 × 10²¹ V/m² where it is small.", "The remaining notes are on the crystal's structure and ground state.", "The magnetic order is undecided, since no order with opposed spins was tried. DFT often gives a metal weak moments that the real one lacks, so this one's may not be real."]}, "run_times": {"this_property": ["r²SCAN single point with electric field gradients, 2 runs (14 atoms, spin-polarised, 800 eV cutoff): 2.8 min (6×6×6 k-mesh) and 4.9 min (500 k-points) on 16 vCPUs (AMD EPYC).", "r²SCAN single point (14 atoms, 6×6×6 k-mesh, spin-polarised): 78 s on 16 vCPUs (AMD EPYC).", "Together these used 2.4 vCPU-hours."]}}